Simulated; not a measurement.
{"formula": "ZrTi5Mn4", "space_group": "P4/mmm", "property": "plasma frequency and Fermi velocity", "method": {"name": "r²SCAN", "program": "The DFT code and BoltzTraP2 26.3.1", "known_error": "In our tests on 28 metals, its plasma frequencies missed the measured ones by 13% in the median and were mostly too high, most of all in the magnets Fe and FeSn, at 1.7 and 2.6 times the measured."}, "notes": ["BoltzTraP2 interpolated the bands from 2240 irreducible k-points. The sums over the Fermi surface are at 300 K, without spin–orbit coupling. The plasma frequency is Drude's, unscreened. All electrons are taken to have one mean free path λ, which isn't calculated. Correlations that make electrons heavier are left out.", "These are the figures of the magnetic order that is given, and can change much with that order.", "The remaining notes are on the crystal's structure and ground state.", "r²SCAN can give a metal moments that are too large, or that the real one lacks, and can choose the wrong order."], "caution": "The crystal's structure or ground state is in some doubt; see the notes after the results.", "structure": {"cell": {"a": 3.021, "c": 16.373}, "sites": [["Zr", "1a", 0, 0, 0], ["Ti", "1d", 0.5, 0.5, 0.5], ["Ti", "2h", 0.5, 0.5, 0.1369], ["Ti", "2h", 0.5, 0.5, 0.3115], ["Mn", "2g", 0, 0, 0.2215], ["Mn", "2g", 0, 0, 0.4078]], "relaxed_in": "r²SCAN", "starting_structure": "a calculated one from the Alexandria database"}, "values": {"plasma_frequency_eV": 3.96, "rms_fermi_velocity_1e5_m_per_s": 3.05, "resistivity_times_mean_free_path_1e-16_ohm_m2": 10.3, "lowest_plasma_frequency_eV": 2.44, "highest_plasma_frequency_eV": 4.53, "resistivity_times_mean_free_path_along_best_axis_1e-16_ohm_m2": 7.85, "resistivity_times_mean_free_path_along_worst_axis_1e-16_ohm_m2": 27.4, "spin_polarisation_of_current_percent": -20}, "ground_state": {"method": "r²SCAN", "program": "dft", "energy_above_hull_meV_per_atom": 30, "magnetic_order": "ferrimagnetic", "kind_of_order_is_decided_in_this_method": false}, "notes_on_the_results": {"notes": ["The plasma frequency is 4.53 eV in the ab plane and 2.44 along c, with a root mean square of 3.96.", "The resistivity times λ is 7.85 × 10⁻¹⁶ Ω m² in the ab plane and 27.4 along c, with a harmonic mean of 10.3.", "The mean plasma frequency is 2.51 eV for the majority spin and 3.06 eV for the minority spin, which add in squares. In these sums the two spins have 0.28 and 0.69 states per eV and atom, with root-mean-square velocities of 3.60 and 2.79 × 10⁵ m/s. With one relaxation time, the current's spin polarisation is 20%, in favour of the minority spin.", "The remaining notes are on the crystal's structure and ground state.", "The magnetic order is undecided, since the lowest states are too close to rank with confidence."]}, "run_times": {"this_property": ["r²SCAN single point with band energies, 13 runs (10 atoms, 576 k-points, spin-polarised): from 20 s (bands at 144 k-points) to 94 s (bands at 320 k-points) on 16 vCPUs, summing to 7.6 min.", "BoltzTraP2, band interpolation and Boltzmann transport, 5 runs (10 atoms): from 6 s (21 bands, 63 irreducible k-points) to 41 s (23 bands, 2,240 irreducible k-points) on 4 vCPUs, summing to 80 s.", "Together these used 2.1 vCPU-hours."]}}